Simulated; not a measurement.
{"formula": "BaNbO2N", "space_group": "P4/mmm", "property": "spin–orbit splittings at the band edges", "method": {"name": "r²SCAN with spin–orbit coupling", "program": "dft", "known_error": "In our tests on 11 semiconductors with no atom heavier than tellurium, r²SCAN's split-off energies were typically 5% under the measured ones (in Carrier and Wei, arXiv:cond-mat/0403409), while its gaps are usually too narrow, and its spin splittings have had only one test against measurement (Sakano et al., arXiv:1205.3005)."}, "notes": ["The bands, and so the gap, were made self-consistent with spin–orbit coupling, with no atom moved.", "The crystal has an inversion, which with time reversal keeps every level twofold, so no band's spins are split."], "caution": "Some of these results are doubtful; see the notes after them.", "values": {"r²SCAN_gap_without_the_coupling_eV": 0.24, "r²SCAN_gap_with_the_coupling_eV": 0.22, "valence_top_at": "Γ", "conduction_bottom_at": "Γ", "valence_spin_splitting_meV": 0, "valence_spin_splitting_coefficient_α_eV_Å": 0, "conduction_spin_splitting_meV": 0, "conduction_spin_splitting_coefficient_α_eV_Å": 0}, "measured": ["Measured on BaNbNO2 (alloy, Pm-3m): band gap 1.7 eV.", "Measured on BaNbO2N (Pm-3m): band gap 2.0 eV (powder, diffuse reflectance)."], "structure": {"cell": {"a": 4.117, "c": 4.099}, "sites": [["Ba", "1a", 0, 0, 0], ["Nb", "1d", 0.5, 0.5, 0.5], ["O", "2e", 0, 0.5, 0.5], ["N", "1c", 0.5, 0.5, 0]], "relaxed_in": "r²SCAN", "starting_structure": "a calculated one from the Open Quantum Materials Database"}, "ground_state": {"method": "r²SCAN", "program": "dft", "energy_above_hull_meV_per_atom": 88, "magnetic_order": "none"}, "notes_on_the_results": {"notes": ["Without the coupling, the conduction edge at Γ has three levels within 149 meV. With it, the second pair of levels there lies 127 meV higher than the first, and the third 214 meV higher. The closest fit to one threefold level has a split-off energy of 110 meV, with the reverse of the coupling's sign in p orbitals. That doesn't count as a value, since unrelated levels can fit an energy so far under their spread by chance.", "Without the coupling, the valence edge isn't a threefold level that lies clear of the other bands, so it gets no split-off energy.", "The remaining notes are on the crystal's structure and ground state.", "The crystal's relaxation began in space group I4/mcm with 10 atoms in the primitive cell, and ended within 0.03 Å of the higher symmetry of space group P4/mmm.", "The crystal lies 88 meV per atom above another structure of this formula, one from our own calculations in space group Pmc2_1.", "In r²SCAN, a gap as narrow as this crystal's is often half the real one, or less."]}, "run_times": {"this_property": ["r²SCAN+SOC single point with band energies (5 atoms, 200 k-points, with a search for the band edges over many further k-points): 5 s on 16 vCPUs (AMD EPYC)."]}}